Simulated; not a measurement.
{"formula": "La5PtGe2", "space_group": "Pbam", "property": "relaxed structure and formation energy", "method": {"name": "r²SCAN", "program": "dft", "known_error": "On alloys and other crystals with few anions or none in our tests, it missed measured formation enthalpies by 0.05 eV per atom and volumes by 1.5% on average. Its competing phases and elements may have used any of our builds. Put on one zero, their energies agreed within 0.13 meV per atom in nine of ten, but about one magnetic run in fifty ended in another state."}, "notes": ["A learned potential took the relaxation's first steps, and DFT finished it. No distortion of lower symmetry was looked for, except any that an order of spins or orbitals brings, so the crystal may be unstable against one.", "The values with spin–orbit coupling rest on a further run, with no atom moved. All the others leave it out.", "The hull is built from a list of measured and predicted phases of these elements, in the same method. Most of those were relaxed by a learned potential and then loosely by DFT, which in a few left the potential's cell as it was.", "In our tests the cohesive energies of 22 transition metals missed by 0.4 eV per atom on average, and a compound carries its elements' errors in proportion.", "The states at the Fermi level are averaged over about 0.1 eV.", "A label such as La1 counts that element's sites, in the structure's order.", "The formation energy is relative to double hcp La, fcc Pt and diamond Ge.", "Our list of phases has no other structure of this formula, so none was compared."], "structure": {"cell": {"a": 8.123, "b": 12.706, "c": 4.611}, "sites": [["La", "2a", 0, 0, 0], ["La", "4g", 0.1633, 0.2844, 0], ["La", "4h", 0.187, 0.5683, 0.5], ["Pt", "2c", 0, 0.5, 0], ["Ge", "4h", 0.0619, 0.8298, 0.5]], "relaxed_in": "r²SCAN", "before_relaxation": {"source": "a calculated one from the Alexandria database", "space_group": "Pbam", "cell": {"a": 8.088, "b": 12.641, "c": 4.638}, "sites": [["La", "2a", 0, 0, 0], ["La", "4g", 0.1622, 0.285, 0], ["La", "4h", 0.1896, 0.5696, 0.5], ["Pt", "2c", 0, 0.5, 0], ["Ge", "4h", 0.0631, 0.8296, 0.5]]}}, "values": {"formation_energy_eV_per_atom": -0.908, "energy_above_hull_meV_per_atom": 12, "cohesive_energy_eV_per_atom": 5.04, "band_gap_eV": 0.0, "states_at_fermi_level_per_eV_per_atom": 0.62, "unenhanced_sommerfeld_coefficient_mJ_per_K2_per_mol_of_atoms": 1.46, "density_g_per_cm3": 7.22, "volume_Å3_per_atom": 29.75, "magnetic_order": "none", "formation_energy_with_spin_orbit_eV_per_atom": -0.904, "band_gap_with_spin_orbit_eV": 0.0, "states_at_fermi_level_with_spin_orbit_per_eV_per_atom": 0.66, "dimensions_of_bonding": 3, "is_polar": false, "nearest_neighbours_Å": {"La–Pt": 2.89, "La–Ge": 3.2}, "neighbours": {"La1": "4 Ge at 3.20 Å and 8 La (4 at 3.54, 2 at 3.85 and 2 at 3.87 Å)", "La2": "1 Pt at 3.04 Å, 4 Ge (2 at 3.26 and 2 at 3.28 Å) and 4 La (2 at 3.79, 1 at 3.85 and 1 at 3.87 Å)", "La3": "2 Pt at 2.89 Å (106° apart), 3 Ge (1 at 3.31, 1 at 3.47 and 1 at 3.65 Å) and 5 La (1 at 3.50, 2 at 3.54 and 2 at 3.79 Å)", "Pt": "6 La (4 at 2.89 and 2 at 3.04 Å) [octahedron, angles 74 to 106°]", "Ge": "9 La at 3.20 to 3.65 Å"}, "lowest_mixture_of_other_formulas": [{"formula": "La4Ge3", "space_group": "I-43d", "share_of_atoms": 0.583, "formation_energy_eV_per_atom": -0.974, "structure_is_by_analogy": true}, {"formula": "La7Pt3", "space_group": "P6_3mc", "share_of_atoms": 0.417, "formation_energy_eV_per_atom": -0.844, "structure_is_from": "the Materials Project"}], "energy_above_that_mixture_meV_per_atom": 12}, "notes_on_the_results": {"notes": ["No lower state came from starting with parallel spins. The first, coarse run had moments, which died in the relaxation."]}, "run_times": {"relaxation_and_ground_state": ["The learned potential PET-MAD, first guess at the structure, which DFT may not use (16 atoms): 11 s on 4 vCPUs (AMD EPYC).", "r²SCAN single point, 2 runs (16 atoms): 23 s (72 k-points, light settings) and 73 s (24 k-points, spin-polarised) on 4 vCPUs (AMD EPYC).", "r²SCAN single point, 3 runs (16 atoms): from 17 s to 22 s (both of those: 72 k-points, spin-polarised, light settings) on 16 vCPUs (AMD EPYC), summing to 57 s.", "r²SCAN relaxation, 2 runs (16 atoms, 96 k-points, spin-polarised, 8 steps): 72 s to 1.9 min each on 16 vCPUs (AMD EPYC).", "r²SCAN single point with band energies (16 atoms, 135 k-points, bands at 108 k-points): 48 s on 16 vCPUs (Intel Xeon).", "r²SCAN single point with density of states (16 atoms, 48 k-points, 384-point k-mesh for the density of states): 22 s on 16 vCPUs (AMD EPYC).", "r²SCAN+SOC single point with density of states (16 atoms, 48 k-points, 384-point k-mesh for the density of states): 87 s on 16 vCPUs (AMD EPYC).", "Together these used 1.9 vCPU-hours."]}}